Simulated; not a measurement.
{"formula": "Mg6Ir5In", "space_group": "Cmmm", "property": "relaxed structure and formation energy", "method": {"name": "r²SCAN", "program": "our DFT code", "known_error": "On alloys and other crystals with few anions or none in our tests, it missed measured formation enthalpies by 0.05 eV per atom and volumes by 1.5% on average. Its competing phases and elements may have used any of our builds. Put on one zero, their energies agreed within 0.13 meV per atom in nine of ten, but about one magnetic run in fifty ended in another state."}, "notes": ["The values with spin–orbit coupling rest on a further run, with no atom moved. All the others leave it out. In our tests on six compounds, our DFT code and VASP differed by 0.01 eV per atom on average in the coupling's effect on the formation energy.", "The hull is built from a list of measured and predicted phases of these elements, in the same method. Most of those were relaxed by a learned potential and then loosely by DFT, which in a few left the potential's cell as it was.", "In our tests the cohesive energies of 22 transition metals missed by 0.4 eV per atom on average, and a compound carries its elements' errors in proportion.", "The states at the Fermi level are averaged over about 0.1 eV.", "A label such as Mg1 counts that element's sites, in the structure's order.", "The formation energy is relative to hcp Mg, fcc Ir and tetragonal In.", "Our list of phases has no other structure of this formula, so none was compared."], "values": {"formation_energy_eV_per_atom": -0.334, "energy_above_hull_meV_per_atom": 62, "cohesive_energy_eV_per_atom": 4.36, "band_gap_eV": 0.0, "states_at_fermi_level_per_eV_per_atom": 0.29, "unenhanced_sommerfeld_coefficient_mJ_per_K2_per_mol_of_atoms": 0.69, "density_g_per_cm3": 10.92, "volume_Å3_per_atom": 15.48, "magnetic_order": "none", "formation_energy_with_spin_orbit_eV_per_atom": -0.311, "band_gap_with_spin_orbit_eV": 0.0, "states_at_fermi_level_with_spin_orbit_per_eV_per_atom": 0.31, "dimensions_of_bonding": 3, "is_polar": false, "nearest_neighbours_Å": {"Mg–Ir": 2.61, "Mg–In": 2.8}, "neighbours": {"Mg1": "6 Ir (2 at 2.61, 2 at 2.64 and 2 at 2.73 Å), 2 In at 2.80 Å and 1 Mg at 2.90 Å", "Mg2": "7 Ir at 2.63 to 2.78 Å, 1 In at 2.85 Å and 3 Mg (2 at 2.97 and 1 at 3.04 Å)", "Ir1": "8 Mg (4 at 2.64 and 4 at 2.78 Å), 4 Ir at 3.10 Å and 2 In at 3.17 Å", "Ir2": "8 Mg (2 at 2.61, 2 at 2.63 and 4 at 2.68 Å) and 6 Ir (2 at 3.10, 2 at 3.17 and 2 at 3.19 Å)", "Ir3": "8 Mg (2 at 2.73, 2 at 2.74 and 4 at 2.76 Å), 2 In at 3.06 Å and 4 Ir (2 at 3.17 and 2 at 3.26 Å)", "In": "8 Mg (4 at 2.80 and 4 at 2.85 Å) and 6 Ir (4 at 3.06 and 2 at 3.17 Å)"}, "lowest_mixture_of_other_formulas": [{"formula": "MgIr", "space_group": "Cmce", "share_of_atoms": 0.583, "formation_energy_eV_per_atom": -0.401, "structure_is_from": "the Materials Project"}, {"formula": "MgIrIn", "space_group": "P4_2/mmc", "share_of_atoms": 0.25, "formation_energy_eV_per_atom": -0.412, "structure_is_by_analogy": true}, {"formula": "Mg3Ir", "space_group": "P6_3cm", "share_of_atoms": 0.167, "formation_energy_eV_per_atom": -0.35, "structure_is_from": "the Materials Project"}], "energy_above_that_mixture_meV_per_atom": 62}, "structure": {"cell": {"a": 4.415, "b": 13.28, "c": 6.337}, "sites": [["Mg", "4k", 0, 0, 0.2285], ["Mg", "8n", 0, 0.3249, 0.2396], ["Ir", "2b", 0.5, 0, 0], ["Ir", "4i", 0, 0.1635, 0], ["Ir", "4j", 0, 0.1599, 0.5], ["In", "2c", 0.5, 0, 0.5]], "relaxed_in": "r²SCAN", "before_relaxation": {"source": "a calculated one from the Alexandria database", "space_group": "P2/m", "cell": {"a": 4.767, "b": 5.948, "c": 7.004, "beta": 95.51}, "sites": [["Mg", "2i", 0, 0.2372, 0], ["Mg", "4o", 0.2817, 0.2418, 0.638], ["Ir", "1d", 0.5, 0, 0], ["Ir", "2m", 0.221, 0, 0.304], ["Ir", "2n", 0.1864, 0.5, 0.3158], ["In", "1e", 0.5, 0.5, 0]]}}, "notes_on_the_results": {"notes": ["DFT reaches this structure both by itself and after a learned potential has taken the relaxation's first steps. No distortion of lower symmetry was looked for, except any that an order of spins or orbitals brings, so the crystal may be unstable against one.", "The crystal's relaxation began in space group P2/m with 12 atoms in the primitive cell, and ended within 0.03 Å of the higher symmetry of space group Cmmm.", "No lower state came from starting with parallel spins."]}, "run_times": {"relaxation_and_ground_state": ["The learned potential PET-MAD, first guess at the structure, which DFT may not use (12 atoms): 14 s on 4 vCPUs (AMD EPYC).", "Our DFT code, r²SCAN single point, 3 runs (12 atoms): from 26 s (200 k-points, light settings) to 37 s (48 k-points, spin-polarised) on 4 vCPUs (Intel Xeon), summing to 92 s.", "Our DFT code, r²SCAN single point, 2 runs (12 atoms, 200 k-points, spin-polarised, light settings): 10 to 23 s each on 16 vCPUs.", "Our DFT code, r²SCAN relaxation, 6 runs (12 atoms): from 5 s (72 k-points, 3 steps) to 51 s (72 k-points, spin-polarised, 12 steps) on 16 vCPUs, summing to 2.8 min.", "Our DFT code, r²SCAN single point with band energies (12 atoms, 240 k-points, bands at 340 k-points): 13 s on 16 vCPUs (AMD EPYC).", "Our DFT code, r²SCAN single point with density of states (12 atoms, 108 k-points, 864-point k-mesh for the density of states): 7 s on 16 vCPUs (AMD EPYC).", "Our DFT code, r²SCAN+SOC single point with density of states (12 atoms, 108 k-points, 864-point k-mesh for the density of states): 42 s on 16 vCPUs (Intel Xeon).", "Together these used 76 vCPU-minutes."]}}